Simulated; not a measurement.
{"formula": "As3SI7", "space_group": "Cm", "property": "relaxed structure and formation energy", "method": {"name": "r²SCAN+rVV10", "program": "dft", "known_error": "On crystals of molecules or chains in our tests, it missed measured formation enthalpies by 0.07 eV per atom and volumes by 3% on average. Its competing phases and elements may have used any of our builds. Put on one zero, their energies agreed within 0.13 meV per atom in nine of ten, but about one magnetic run in fifty ended in another state."}, "notes": ["The values with spin–orbit coupling rest on a further run, with no atom moved. All the others leave it out.", "The hull is built from a list of measured and predicted phases of these elements, in the same method. Most of those were relaxed by a learned potential and then loosely by DFT, which in a few left the potential's cell as it was.", "A label such as As1 counts that element's sites, in the structure's order.", "Our list of phases has no other structure of this formula, so none was compared.", "The gap of a halide in r²SCAN+rVV10 is typically 25 to 35% too narrow, by our tests.", "With spin–orbit coupling a gap in r²SCAN+rVV10 is usually too narrow, so it needn't be nearer the real one than the gap without."], "values": {"formation_energy_eV_per_atom": -0.163, "energy_above_hull_meV_per_atom": 35, "cohesive_energy_eV_per_atom": 2.2, "band_gap_eV": 1.74, "gap_is_direct": false, "least_direct_gap_eV": 1.8, "density_g_per_cm3": 4.94, "volume_Å3_per_atom": 34.96, "magnetic_order": "none", "formation_energy_with_spin_orbit_eV_per_atom": -0.157, "band_gap_with_spin_orbit_eV": 1.51, "least_direct_gap_with_spin_orbit_eV": 1.61, "dimensions_of_bonding": 1, "is_polar": true, "nearest_neighbours_Å": {"As–S": 2.36, "As–I": 2.66}, "neighbours": {"As1": "5 I (2 at 2.66, 1 at 2.81 and 2 at 3.16 Å) and 1 S at 2.78 Å", "As2": "1 S at 2.36 Å and 5 I at 2.66 to 3.32 Å", "S": "3 As (2 at 2.36 and 1 at 2.78 Å, the nearest two 98° apart)", "I1": "3 As (1 at 2.81 and 2 at 3.24 Å)", "I2 and I3": "2 As at 2.85 to 2.93 Å (77 to 100° apart)", "I4": "1 As at 2.66 Å", "I5": "2 As at 2.66 and 3.16 Å (83° apart)"}, "lowest_mixture_of_other_formulas": [{"formula": "AsI3", "space_group": "R-3", "share_of_atoms": 0.727, "formation_energy_eV_per_atom": -0.198, "structure_is_from": "the Materials Project"}, {"formula": "AsSI", "space_group": "P2_1/c", "share_of_atoms": 0.273, "formation_energy_eV_per_atom": -0.2, "structure_is_by_analogy": true}], "energy_above_that_mixture_meV_per_atom": 35}, "structure": {"cell": {"a": 14.296, "b": 8.032, "c": 9.742, "beta": 136.56}, "sites": [["As", "2a", 0, 0, 0], ["As", "4b", 0.2446, 0.2787, 0.9717], ["S", "2a", 0.9012, 0, 0.1625], ["I", "2a", 0.0062, 0, 0.7187], ["I", "2a", 0.4304, 0, 0.2206], ["I", "2a", 0.5184, 0, 0.7256], ["I", "4b", 0.1768, 0.2452, 0.2321], ["I", "4b", 0.2558, 0.2471, 0.7124]], "relaxed_in": "r²SCAN+rVV10", "before_relaxation": {"source": "a calculated one from the Alexandria database", "space_group": "Cm", "cell": {"a": 14.293, "b": 8.161, "c": 10.204, "beta": 133.43}, "sites": [["As", "2a", 0, 0, 0], ["As", "4b", 0.2478, 0.2731, 0.9653], ["S", "2a", 0.9006, 0, 0.1375], ["I", "2a", 0.0342, 0, 0.7424], ["I", "2a", 0.4242, 0, 0.197], ["I", "2a", 0.538, 0, 0.7393], ["I", "4b", 0.1729, 0.2438, 0.2088], ["I", "4b", 0.2796, 0.2492, 0.7351]]}}, "notes_on_the_results": {"notes": ["DFT reaches this structure both by itself and after a learned potential has taken the relaxation's first steps. No distortion of lower symmetry was looked for, except any that an order of spins or orbitals brings, so the crystal may be unstable against one.", "Through its 1 S and 5 I, each As shares edges with 4 As.", "The strongest bonds, judged by their lengths, form chains, and the shortest contact between those is As–I at 3.24 Å.", "The formation energy is relative to grey As, orthorhombic S₈ and solid I₂.", "No moments survive from a start with parallel spins.", "The band gap is indirect, from a point near k = (0.16, 0.25, −0.23) to the zone-boundary point k = (0, 0, 0.5). The least direct gap lies at the zone-boundary point k = (0, 0, 0.5). Here k is in the reciprocal axes of the conventional cell."]}, "run_times": {"relaxation_and_ground_state": ["The learned potential PET-MAD, first guess at the structure, which DFT may not use (11 atoms): 20 s on 4 vCPUs (Intel Xeon).", "r²SCAN+rVV10 single point, 3 runs (11 atoms): from 14 s (18 k-points) to 45 s (3×3×3 k-mesh, spin-polarised) on 4 vCPUs (Intel Xeon), summing to 1.7 min.", "r²SCAN+rVV10 relaxation, 2 runs (11 atoms): 22 s (24 k-points, 11 steps) and 22 s (96 k-points, 2 steps) on 16 vCPUs (Intel Xeon).", "r²SCAN+rVV10 relaxation, 2 runs (11 atoms): 35 s (16 k-points, 8 steps) and 66 s (18 k-points, 10 steps) on 4 vCPUs (Intel Xeon).", "r²SCAN+rVV10 single point with band energies, 3 runs (11 atoms, 3×3×3 k-mesh): from 19 s (bands at 47 k-points) to 43 s (bands at 77 k-points) on 16 vCPUs (Intel Xeon), summing to 81 s.", "r²SCAN+rVV10 single point with band energies (11 atoms, 3×3×3 k-mesh, bands at 17 k-points): 38 s on 4 vCPUs (Intel Xeon).", "r²SCAN+rVV10+SOC single point with band energies, 2 runs (11 atoms, 18 k-points): 31 s (bands at 12 k-points) and 62 s (with a search for the band edges over many further k-points) on 16 vCPUs (Intel Xeon).", "Together these used 75 vCPU-minutes."]}}